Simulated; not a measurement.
{"formula": "Pd5Pt6Al", "space_group": "Immm", "property": "Bader charges", "method": {"name": "r²SCAN, with Bader's analysis of the density", "program": "our DFT code", "known_error": "In our tests on over 100 crystals, our DFT code's and VASP's mean charges of an element differed by 0.01 e in the median, and by about 0.3 e at most, in perchlorates, where our DFT code's match a calculation with all the electrons."}, "notes": ["Sites are numbered by element in the order of the structure's list, and are given only where an element's atoms differ by 0.05 e or more.", "A Bader charge is not an oxidation state: in a salt it's usually smaller, and in an alloy it also counts how the atoms share the space.", "Our own script averages the atoms' charges, and gives any maximum of the density on a bond between two like atoms of a non-metal or metalloid to those atoms.", "Electrons between the atoms, as in an electride, count as an atom's unless the density has a maximum there.", "The values leave out spin–orbit coupling."], "values": {"mean_charges_e": {"Pd": 0.04, "Pt": -0.39, "Al": 2.16}, "charges_of_unlike_sites_e": {"Pd1": 0.11, "Pd2": -0.07, "Pd3": 0.11, "Pt1": -0.51, "Pt2": -0.34}, "mean_basin_volumes_Å3": {"Pd": 14.2, "Pt": 17.1, "Al": 5.2}}, "structure": {"cell": {"a": 3.885, "b": 7.837, "c": 11.764}, "sites": [["Pd", "2a", 0, 0, 0], ["Pd", "4i", 0, 0, 0.3346], ["Pd", "4j", 0.5, 0, 0.1641], ["Pt", "4h", 0, 0.2405, 0.5], ["Pt", "8l", 0, 0.2541, 0.1649], ["Al", "2d", 0.5, 0, 0.5]], "relaxed_in": "r²SCAN", "starting_structure": "a calculated one from the Alexandria database"}, "ground_state": {"method": "r²SCAN", "program": "our DFT code", "energy_above_hull_meV_per_atom": 8, "magnetic_order": "none"}, "run_times": {"this_property": ["Our DFT code, r²SCAN single point with Bader charges (12 atoms, 540 k-points): 16 s on 16 vCPUs (Intel Xeon)."]}}